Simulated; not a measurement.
{"film": "amorphous Sn–Zn oxide (Sn:Zn = 1:1)", "defect": "one added H", "series": "Added H atoms in amorphous Sn–Zn oxide (Sn:Zn = 1:1), from site to site", "method": "Plane-wave PAW DFT in our DFT code, at the one k-point (¼, ¼, ¼) and at the film's own fixed lattice. r²SCAN found the structures, with the middle of a smooth cutoff at 330 eV in the searches and then at 540 eV. HSE06, DD-PBE0 and HISS are single points at those structures, at 510 eV. DD-PBE0 has 1/ε∞ = 0.263 of exact exchange, by the film's calculated ε∞, and HISS is a double range-separated hybrid. An even number of electrons was relaxed without spin, and then tested for a lower magnetic state in r²SCAN, but in the hybrids only at saddles with a narrow gap. \"HSE06, relaxed\" is no single point, but has each structure converged again in HSE06. At each charge DFT relaxed starting structures about the site, and for a full shell that stayed there a learned potential proposed more. The lowest form at the site was taken, which needn't be the lowest in the cell. Where hops were searched, it then settled, step by step, into any lower minimum that it reaches with its electrons kept, either over less than 0.2 eV or, if that minimum is no hop away, by a way no higher than its lowest hop. Values are for the settled form unless they say otherwise. H was searched throughout one sphere, of radius 3.5 Å about an O, so its forms lie at different places. At +1 it's a hydroxyl. At −1 it was searched as H⁻ on metal, and separately as a hydroxyl beside two electrons that metals trap within 4.2 Å of the H, and a level takes the lower of those in each method unless it says otherwise. That second search mostly began by drawing two metals together as the O between them made way, or by making room for a lone pair on any Sn, Sb or Ge. It had no learned potential, hops or settling, so how fast its form arises is unknown, and charge 0 wasn't started from it. A formation energy has the Fermi level at the conduction edge, counts O from ½O₂ and H from ½H₂ at rest, and has Kumagai and Oba's correction for a charge's images. A level (q/q′) is the Fermi level at which those charges tie. Levels are counted from the same method's conduction edge in the perfect cell, with its atoms at rest, so a negative one is in the gap and a positive one in the band. That edge is at Γ, from a 2×2×2 mesh. Electrons that spread over more than a quarter of the atoms are the band's, and give no value. Atoms' shares and charges, lengths and harmonic wavenumbers are r²SCAN's. A free energy adds the ideal gas and three modes for each atom that comes or goes, and no other change in the film's vibrations or edges. To see whether the glass itself had relaxed, each full shell's form was undone, with any missing O put back in the best of up to 25 holes. A form one hop away wasn't, and may include such a gain. It's the end of one of the lowest few hops, and others may end lower. A metal counts as bonded to O and to H within 2.6 and 2.35 Å for Sn and 2.5 and 2.25 Å for Zn. A bond to O is broken or made if it passes that by 0.15 Å on both sides. Coordinates are in Å from the O, the vacant site, the H or the middle of two H.", "film's_making": "The film is modelled by 6 cubic and periodic cells of 155 atoms, with no surface and no hydrogen of their own. They're fully oxidised (Sn at +4, Zn at +2), so no cation dopes them, and they have no carriers. A learned potential cooled each from a melt, at 30 K/ps from 1,900 to 700 K, at no pressure. Its cations began mixed at random, and cells so small can't show whether they would separate. r²SCAN relaxed the cells to zero pressure, though a cube keeps a shear stress, mostly of 1 to 2 GPa, and aged them: it put a vacancy (neutral, and +2) or a proton at each O, or a hydride beside each metal atom, relaxed, undid that and relaxed again, and kept forms that were over 0.04 eV lower with no O–O or metal–metal bond. A wider search can still find lower ones. A sputtered or ALD film isn't made so, and its structure may differ.", "known_errors": "A random sample of defects was repeated, across some tens of amorphous oxides of In or Sn with various other cations. At the same structures, 34 r²SCAN levels differed in VASP by 0.03 eV, and 70 formation energies by 0.05 (root mean squares; 2 and 4% of the gap). From each method's conduction edge, 136 levels lay on average 0.53 eV higher in r²SCAN than in the RPA with G₀W₀'s edge, and 0.38 higher in HSE06 (20 and 14% of G₀W₀'s gap). DD-PBE0's and HISS's differed from the RPA's by 2 and 4% of it (root mean squares), though their gaps are 19 and 23% wider. None of those was a one-electron level, or that of a hydroxyl's own search. At 16 sites in ten oxides with other cations than In, Ga and Zn, about 50% more starts were added to r²SCAN's search for a hydroxyl at −1. Fourteen kept their energy within 0.05 eV. One came out 0.09 eV higher, and one 0.74 lower, which lowers its level by about a third of r²SCAN's gap. The following tests are of the same methods in amorphous In–Ga–Zn oxides. At 34 sites r²SCAN's search was repeated with twice the effort and another seed. Of their 60 forms, 49 kept their energy within 0.05 eV. Seven came out lower, by up to 0.4 eV (about 30% of r²SCAN's gap), and four higher, by up to 0.75. Forms in five compositions were relaxed again in cells eight times as large, in r²SCAN at the lower cutoff and with no new search. Some bare vacancies then gave their electrons to the band, and fell by 0.4 to 1.5 eV (30% of r²SCAN's gap or more), so the small cell can hold forms that a film wouldn't. They were all three neutral ones whose filled level lay within 0.3 eV of the conduction edge, three of 13 from there to 0.7, and seven of nine at +1 within 0.6, but none of 13 deeper forms. With electrons kept at the defect, 39 levels moved by 0.05 eV (root mean square; 4% of that gap), and 81 formation energies by 0.06, but 20 others, in which more than five atoms move over 0.5 Å, by 0.18 (15%). Those tests were made before the hydroxyl was searched at −1. With about twice the starts its energy stayed within 0.05 eV at 17 of 24 sites, fell at six, by up to 0.3 eV (about 25% of r²SCAN's gap), and rose at one, by 0.4. A site then also starts from the whole cell's other minima, which lowered about one in eight, by a median of 0.3 eV and up to 1.2. Others may be missed by as much. In cells eight times as large, 20 forms with two electrons trapped beside one H were relaxed again too. Five of the nine whose filled level lay over r²SCAN's conduction edge or within 0.3 eV of it gave them to the band, but none of 11 deeper ones. With their electrons kept, their levels moved by 0.05 eV (root mean square; 3% of r²SCAN's gap). With the hydroxyl, 13 r²SCAN levels differed in VASP by 0.02 eV (2% of the gap), and 11 lay on average 0.57 eV over the RPA's, HSE06's 0.36 over, DD-PBE0's 0.04 under and HISS's 0.06 over (19, 12, 1 and 2% of G₀W₀'s gap). The correction for images puts its whole charge at the H, which by a model of two point charges lowers its level by about 0.02 eV.", "lab_check": "Nothing that this method gives for defects in this film has been checked against measurements. Against six measured amorphous oxides with Sn or Mg, HSE06's gaps were on average 31% too narrow, and HISS's and DD-PBE0's 12 and 15% off (root mean squares). What follows is of the same method in oxides of In, Ga and Zn alone. We found no measured thermodynamic level or formation energy of this defect in an amorphous film, so those and their trends with composition are unchecked. r²SCAN and HSE06 make H a shallow donor in crystalline ZnO, In₂O₃ and β-Ga₂O₃, as H or muonium is observed to be, while DD-PBE0 and HISS put its (+1/−1) level 0.3 eV under β-Ga₂O₃'s conduction edge. In dense amorphous InGaZnO₄ each method makes the lowest H⁺ stabler than the lowest H⁻ up to the conduction edge, in all eight cells, and in HSE06 no neutral atom was stable at any of 58 sites, as measured carriers and muons imply. A hydroxyl beside two trapped electrons, which was searched after that check, is stabler than the cell's lowest H⁺ at the edge in one of them in DD-PBE0 and HISS, and in none in r²SCAN or HSE06. With no bar set, H⁻'s filled level there (at the 50 or so sites where it stood out from the valence band) was on average 27% shallower in HSE06 than a measured state that grows with H but may be OH's, and 3 to 6% deeper in HISS and DD-PBE0. Five of hydrogen's harmonic wavenumbers in crystalline ZnO and In₂O₃ were 5.3% from measured ones in r²SCAN (root mean square, with the stretches' anharmonicity taken out), which just misses our bar of 5%. HSE06's gap of amorphous InGaZnO₄ is 21% under measured ones, and DD-PBE0's and HISS's are 8 to 9% over.", "cell": {"atoms": "Sn31 Zn31 O93", "side_Å": 12.5, "film's_density_g/cm³": 6.2}, "site": "cell 1, site 131, an O that was chosen at random, apart from its cell's others", "cell's_gap_eV": {"r²SCAN": 1.24, "HSE06": 2.35, "DD-PBE0": 3.18, "HISS": 3.27, "HSE06, relaxed": 2.45}, "calculated_static_permittivity_in_the_correction": 13.5, "charges": [{"charge": "+1", "starting_structures": "64, of which 7 went to another place or bonding", "hydrogen_is": "a hydroxyl", "hydrogen": [{"nearest_O_Å": 0.997, "next_O_Å": 1.66, "between_those_O_Å": 2.62, "nearest_O's_metals": "Zn at 2.01 Å (5 O), Zn at 2.01 Å (4 O), Sn at 2.17 Å (6 O)", "Bader_charge_e": 0.65}], "from_the_chosen_site_Å": 3.14, "film's_change": {"furthest_move": "Zn by 1.36 Å", "move_over_0.5_Å": "2 Zn and 2 O", "bonds_broken": "5 Zn–O", "bonds_made": "4 Zn–O"}, "atoms_within_3.5_Å_xyz": "H 0.00 0.00 0.00; O -1.00 0.04 0.03; O 1.52 -0.41 -0.53; Zn -1.43 1.14 -1.60; Sn -1.75 -2.00 0.07; Zn -1.92 1.08 1.48; O 0.04 2.44 -1.13; O -0.59 -2.19 -1.62; O 0.31 0.01 2.83; Sn 1.38 -1.73 -2.01; O -0.42 -2.84 1.39; Sn 3.05 -1.23 0.47; Zn 2.13 2.47 -1.03; O -2.85 -0.98 1.63; O -0.89 2.87 1.68", "H's_wavenumbers_cm⁻¹": [3108, 1107, 996], "formation_energy_eV": {"r²SCAN": -1.45, "HSE06": -1.21, "DD-PBE0": -0.85}, "of_which_the_images'_correction_in_r²SCAN_eV": 0.1, "to_add_for_a_free_energy_eV": {"for its H, against 0.05 bar of H₂": {"100 °C": 0.44}}}, {"charge": "0", "searched_without": "any start from the hydroxyl beside trapped electrons, which with one electron may be a form too, and the lowest", "starting_structures": "2, of which 2 gave electrons to the conduction band", "no_form": "r²SCAN found none here, and the hybrids weren't tried."}, {"charge": "−1", "starting_structures": "45, of which 15 gave electrons to the conduction band and 1 went to another place or bonding", "hydrogen_is": "H on metal", "hydrogen": [{"nearest_O_Å": 2.396, "its_metals": "Zn at 1.74 Å (4 O), Sn at 1.77 Å (5 O)", "Bader_charge_e": -0.45}], "from_the_chosen_site_Å": 2.05, "film's_change": {"furthest_move": "O by 0.39 Å"}, "atoms_within_3.5_Å_xyz": "H 0.00 0.00 0.00; Zn -0.93 -0.13 1.46; Sn 1.48 0.57 -0.79; O -2.08 -1.17 0.19; O 1.13 -0.90 -2.16; O -1.09 1.84 1.47; O 2.63 -0.43 0.53; O 0.43 1.69 -2.20; O 1.76 2.14 0.48; O 0.47 -0.54 2.80; O 0.76 -3.03 -0.18; Zn 2.31 0.68 2.07; O -2.37 1.76 -1.30; Zn 2.24 -2.26 0.81; Sn -3.09 -0.12 -1.31; Sn -1.27 -3.12 0.06; Sn -0.08 0.19 -3.41; Zn 0.39 3.09 1.57", "H's_wavenumbers_cm⁻¹": [1922, 838, 579], "highest_filled_Kohn–Sham_level_with_over_8%_on_H,_where_near_or_over_the_valence_edge_eV": {"r²SCAN": -1.16, "HSE06": -2.02, "DD-PBE0": -2.83, "HISS": -2.87, "HSE06, relaxed": -2.09}, "formation_energy_eV": {"r²SCAN": 0.99, "HSE06": 0.86, "DD-PBE0": 0.5, "HISS": 0.47, "HSE06, relaxed": 0.81}, "to_add_for_a_free_energy_eV": {"for its H, against 0.05 bar of H₂": {"100 °C": 0.32, "250 °C": 0.44}}}, {"charge": "−1", "starting_structures": "123, of which 66 gave electrons to the conduction band, 17 went to another place or bonding and 7 trapped their charge elsewhere in the film", "hydrogen_is": "a hydroxyl", "hydrogen": [{"nearest_O_Å": 0.998, "next_O_Å": 1.7, "between_those_O_Å": 2.69, "nearest_O's_metals": "Sn at 2.17 Å (6 O), Zn at 2.17 Å (4 O), Zn at 2.18 Å (5 O)", "Bader_charge_e": 0.62}], "trapped_electrons": {"of_the_highest_filled_level": "Sn with 4 O has 25% (and gains 1.00 e)"}, "from_the_chosen_site_Å": 2.62, "film's_change": {"furthest_move": "O by 1.38 Å", "move_over_0.5_Å": "1 O, 1 Zn and 1 Sn", "bonds_broken": "2 Sn–O and 2 Zn–O", "bonds_made": "1 Sn–O and 2 Zn–O"}, "atoms_within_3.5_Å_xyz": "H 0.00 0.00 0.00; O 0.70 -0.33 0.64; O -1.35 0.38 -0.97; O 1.45 0.39 -1.99; Sn 2.45 -0.73 -0.59; Zn 1.53 1.38 1.69; Zn -0.19 -1.85 1.92; O -0.86 -2.61 0.20; Zn -2.34 1.46 0.32; Sn -2.06 -1.55 -1.08; O 3.05 0.69 0.71; O -3.31 -0.72 0.49; Zn -1.76 1.33 -2.64; O -0.98 -1.65 -2.86; O -1.20 3.18 0.54; Sn -0.66 0.92 3.27; O 1.93 -2.24 -1.84", "H's_wavenumbers_cm⁻¹": [3064, 1091, 1054], "trapped_electrons'_Kohn–Sham_level_eV": {"r²SCAN": -0.53, "HSE06": -1.21, "DD-PBE0": -1.98, "HISS": -1.81, "HSE06, relaxed": -1.27}, "formation_energy_eV": {"HISS": -0.07}, "to_add_for_a_free_energy_eV": {"for its H, against 0.05 bar of H₂": {"100 °C": 0.44}}, "relaxed_at_+1,_in_r²SCAN_at_the_lower_cutoff": {"over_the_form_given_at_+1_eV": 0.61, "film's_furthest_atom_from_its_first_place_Å": 0.46}}], "that_level_with_each_form_at_−1_eV": {"searched as H⁻ on metal": {"r²SCAN": 1.22, "HSE06": 1.04, "DD-PBE0": 0.67, "HISS": 0.6}}, "stable_charge_at_the_conduction_edge,_before_any_hop": {"r²SCAN": "+1", "HSE06": "+1", "DD-PBE0": "+1", "HISS": "+1"}, "those_methods_agree_on_it": true, "repeats": [{"method": "r²SCAN in VASP 6.6.1, with its usual PAW potentials (Sn_d, Zn, O and H), at 600 eV and at the same k-point and structures. Where a filled level lies within 0.5 eV of the conduction edge, the lower of a singlet and a triplet is taken. A charged cell's PBEsol start warns of BRMIX, as it begins from neutral atoms. The gases, the alignment, the gap and the edge are VASP's own, the last two from a run at Γ alone.", "cell's_gap_eV": 1.2, "formation_energy_by_charge,_with_the_first_form_at_−1_eV": {"+1": -1.53, "−1": 0.95}, "level_(+1/−1)_with_the_first_form_at_−1,_from_the_conduction_edge_eV": 1.24}], "notes": ["At charge +1, relaxing in HSE06 led to another structure, with a move of 0.7 Å, so that has no value.", "At charge +1, the film doesn't go back once the defect is undone, but in r²SCAN stays 0.21 eV over where it began.", "The second search at −1 passed over 5 of its lowest minima, as undoing such a one left the glass itself lower."], "note_on_the_runs": "A run of rough relaxations has up to four, with the time of all and the steps of the longest.", "run_times": ["rough r²SCAN relaxations of a search, in our DFT code, 74 runs (155 to 156 atoms): 62 to 3,107 s each on 4 vCPUs (AMD EPYC, Intel Xeon).", "relaxations with a learned potential, and not DFT, 2 runs (156 atoms): 5 to 7 s each on one shared H100.", "r²SCAN relaxation and single point, in our DFT code, 5 runs (155 to 156 atoms): 223 to 614 s each on 8 vCPUs (AMD EPYC, Intel Xeon).", "single points in HSE06, DD-PBE0, HISS, with the search for lower states, in our DFT code, 4 runs (155 to 156 atoms): 42 to 58 s each on one H100.", "HSE06 relaxation and single point, in our DFT code, 4 runs (155 to 156 atoms): 27 to 34 s each on one H100.", "r²SCAN force constants by finite differences, in our DFT code, 3 runs (156 atoms): 309 to 866 s each on 8 vCPUs (AMD EPYC, Intel Xeon).", "the molecule H₂ in each method, in our DFT code (2 atoms): 148 s on 8 vCPUs (AMD EPYC).", "single points in r²SCAN, HSE06, DD-PBE0, HISS, with the search for lower states, in our DFT code (155 atoms): 123 s on one H100.", "single points in HSE06, with the search for lower states, in our DFT code (155 atoms): 35 s on one H100."]}